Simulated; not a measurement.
{"formula": "BaIn2O4", "space_group": "P2_1/m", "property": "point defect", "of": {"defect": "interstitial Ba"}, "method": {"name": "r²SCAN supercell at one k-point, searched from several starting structures in PBEsol, relaxed in VASP, given its energies by single points in our DFT code, corrected for its size, and set against HSE06's band edges", "program": "VASP 6.6.1 for the supercells' structures, with our DFT code for their energies, our DFT code for the band edges and the permittivity, and pydefect 0.10.1 for the correction", "known_error": "This sort of defect wasn't checked systematically, but donors' levels deeper than 0.1 eV were 0.4 eV from measured ones on average, and anion vacancies' 0.6 eV; formation energies were 0.5 eV off for Schottky and Frenkel pairs, nearly all in halides, and a like calculation of neutral oxygen vacancies was 0.8 eV off. All those tests but the oxygen vacancies' had VASP's energies for the supercells, and not our DFT code's. The cells weren't relaxed again in our DFT code, which would usually change the energies only slightly."}, "notes": ["Charges from +2 to 0 were calculated, in a supercell of 70 atoms whose images lie 10.2 Å apart. There, at one mean-value k-point, away from Γ, VASP relaxed six defect structures with PBEsol, and then, with r²SCAN, the best at each charge that the defect held. A relaxation stops, often at its first step in the second functional, once it is predicted to gain under 4 meV more in the first or 8 meV in the second, and that gain is counted. One that runs out of steps may have up to 50 meV left. The size correction (after Kumagai and Oba) uses a static permittivity of 10.5 to 13.6 by axis.", "Only its likeliest places were calculated, so a lower one may have been missed. Only the nearest neighbours are listed, so longer bonds may be left out. HSE06 often makes so wide a gap too narrow, by a few tenths of an eV or, in the widest, by over 2 eV, so levels may lie further from one edge or both than is given, and one just inside the true gap may be missed. The edges' error also passes into the formation energies of charged states, and of those with a shallow or localised carrier.", "The remaining notes are on the crystal's structure and ground state.", "The gap in r²SCAN is typically 20 to 30% too narrow, by our tests."], "caution": "Some of these results are doubtful; see the notes after them.", "values": {"host_band_gap_eV": 3.7, "stable_charges": [2, 1, 0], "further_charges_may_be_stable": true, "transition_levels": [{"charges": "+2/+1", "above_valence_band_eV": 3.58, "below_conduction_band_eV": 0.12, "kind": "shallow donor"}, {"charges": "+1/0", "above_valence_band_eV": 3.67, "below_conduction_band_eV": 0.03, "kind": "shallow donor"}], "formation_energy_with_fermi_level_at_valence_band_top_eV": {"+2": -3.2, "+1": 0.38, "0": 4.06}, "formation_energy_with_fermi_level_in_mid_gap_eV": 0.5, "growth_for_these_energies": {"favours_the_defect": "most", "chemical_potentials_from_elements_at_0_K_eV": {"Ba": -2.52}, "in_equilibrium_with": ["solid BaIn₇ (structure by analogy)", "solid Ba₃In₂O₆ from the Materials Project"]}, "opposite_growth": {"chemical_potentials_from_elements_at_0_K_eV": {"Ba": -4.84}, "in_equilibrium_with": ["O₂ gas at 1000 K and 1 bar", "solid In₂O₃ from the Materials Project"], "adds_to_formation_energy_eV": 2.32}}, "structure": {"cell": {"a": 6.379, "b": 4.352, "c": 8.09, "beta": 101.19}, "sites": [["Ba", "2e", 0.2315, 0.25, 0.4267], ["In", "2e", 0.3457, 0.25, 0.8684], ["In", "2e", 0.8442, 0.25, 0.8883], ["O", "2e", 0.0396, 0.25, 0.6946], ["O", "2e", 0.1454, 0.25, 0.0702], ["O", "2e", 0.5593, 0.25, 0.6895], ["O", "2e", 0.6376, 0.25, 0.0693]], "relaxed_in": "r²SCAN", "starting_structure": "a calculated one from the Open Quantum Materials Database"}, "ground_state": {"method": "r²SCAN", "program": "our DFT code", "energy_above_hull_meV_per_atom": 0, "magnetic_order": "none"}, "notes_on_the_results": {"notes": ["Aligned by the mean electrostatic potential, HSE06's valence-band top lies 0.72 eV below r²SCAN's, and its conduction-band bottom 0.21 eV above r²SCAN's, whose gap is 2.78 eV with the supercell's settings. Unless it is said below, a deep level stays put while those edges move, so its depth changes by that edge's shift.", "The formation energies and levels are from single points in our DFT code with r²SCAN, at the same k-point, on the structures that VASP relaxed: the perfect cell's and the defect's at a charge of +2. The elements' energies are our DFT code's too, as the chemical potentials are. The structures, the spins, the orbitals that decide which states count and the band masses are VASP's. So are r²SCAN's own gap and band edges above.", "The level (+2/+1) is shallow: no deeper state of its electron was found by a search that began in PBEsol, and a hydrogen-like model with a calculated band mass of 0.34 free-electron masses binds it by roughly 0.12 eV. The level (+1/0) is shallow: no deeper state of its electron was found by a search that began in PBEsol, and a hydrogen-like model with a calculated band mass of 0.34 free-electron masses binds it by roughly 0.03 eV.", "At a charge of +2, it has 7 O at 2.48 to 2.85 Å.", "From its element at 0 K, whatever else that would form, it costs 2.52 eV less.", "No run was made at a negative charge, since the search stops where PBEsol shows no level of the defect's own for more electrons, so such a state isn't ruled out.", "O₂ is taken as no richer than at 1000 K and 1 bar, and all else is at 0 K. With the Fermi level less than 1.60 eV above the valence-band top its energy is below zero, so it would form until it had pushed the Fermi level back."]}, "run_times": {"this_property": ["Our DFT code, r²SCAN single point (14 atoms, 48 k-points): 9 s on 4 vCPUs (AMD EPYC).", "Our DFT code, HSE06 single point with band energies (14 atoms, 50 k-points, bands at 1 k-point): 73 s on 16 vCPUs (AMD EPYC).", "Our DFT code, r²SCAN single point with band energies (14 atoms, 80 k-points, bands at 4 k-points): 11 s on 4 vCPUs (AMD EPYC).", "Our DFT code, r²SCAN DFPT Γ-point phonons, permittivity and Born charges with their ground state (14 atoms, 72 k-points, further k-points of its own for the field's response): 38 s on 16 vCPUs (AMD EPYC).", "pydefect, finite-size charge corrections, 8 runs: 2 to 5 s each on 4 vCPUs (AMD EPYC), summing to 22 s.", "Our DFT code, r²SCAN single point, 2 runs (1 k-point): 38 s (70 atoms) and 40 s (71 atoms, charged cell) on 4 vCPUs (Intel Xeon).", "Its runs, timed or not, include those on the perfect crystal, and any on an element, but not those behind its hull of competing phases."]}}